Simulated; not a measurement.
{"formula": "CdPtGeO5", "space_group": "C2/c", "property": "point defect", "of": {"defect": "Li on Cd's site"}, "method": {"name": "HSE06 supercell at one k-point, with the atoms held where r²SCAN left them after a search in PBEsol, and corrected for its size", "program": "VASP 6.6.1, with our DFT code for the band gap and the permittivities, and pydefect 0.10.1 for the correction", "known_error": "Only two deep acceptors' levels were checked, which were 0.06 and 0.13 eV deeper than measured; it binds localised holes less deeply than our study in r²SCAN, by up to 2 eV in the widest gaps."}, "notes": ["Charges from +1 to −1 were calculated, in a supercell of 80 atoms whose images lie 10.1 Å apart. There, at one mean-value k-point, away from Γ, VASP relaxed nine defect structures with PBEsol, and then, with r²SCAN, the best at each charge that the defect held. A relaxation stops, often at its first step in the second functional, once it is predicted to gain under 4 meV more in the first or 8 meV in the second, and that gain is counted. One that runs out of steps may have up to 50 meV left. The size correction (after Kumagai and Oba) uses a static permittivity of 9.5 to 16.1 by axis.", "Only the nearest neighbours are listed, so longer bonds may be left out.", "The remaining notes are on the crystal's structure and ground state.", "The gap of an oxide of Zn, Cd, In or tetravalent Sn in r²SCAN is often half the real one."], "structure": {"cell": {"a": 6.69, "b": 8.858, "c": 7.206, "beta": 114.86}, "sites": [["Cd", "4e", 0, 0.3355, 0.25], ["Pt", "4a", 0, 0, 0], ["Ge", "4e", 0, 0.6848, 0.25], ["O", "4e", 0, 0.0933, 0.25], ["O", "8f", 0.1149, 0.2054, 0.6159], ["O", "8f", 0.1835, 0.4458, 0.9252]], "relaxed_in": "r²SCAN", "starting_structure": "a calculated one from the Alexandria database"}, "values": {"host_band_gap_eV": 2.36, "stable_charges": [0, -1], "further_charges_may_be_stable": true, "transition_levels": [{"charges": "0/-1", "above_valence_band_eV": 0.56, "below_conduction_band_eV": 1.8}]}, "ground_state": {"method": "r²SCAN", "program": "our DFT code", "energy_above_hull_meV_per_atom": 38, "magnetic_order": "none"}, "notes_on_the_results": {"notes": ["VASP then ran HSE06 on three of the defect's structures and on the perfect cell, with the atoms held. Those are the states that were stable in r²SCAN or might become so, and the hybrid hasn't tested any other charge. The valence-band top is the perfect cell's highest level, moved by r²SCAN's step from its k-point to the true top, and the gap of 2.4 eV is HSE06's by our DFT code. These values leave out spin–orbit coupling, which widens the ground state's gap by 0.07 eV.", "As the Fermi level rises through the gap, the defect's charge goes from 0 to −1. (0/−1) lies 0.56 eV above the valence-band top and 1.80 eV below the conduction-band bottom. No positive state was found to be stable in the gap (but no starting structure put a second hole into the first one's distortion).", "Counting from the valence-band top, the study from r²SCAN's energies, in the same gap, has (0/−1) at 0.57 eV. That study's energy at a charge of 0 isn't plain r²SCAN's, whose self-interaction tends to spread a carrier. The trapped hole's energy is taken from its orbital, as calculated in the same structure without that carrier.", "At a charge of −1, it has 4 O at 1.91 to 2.14 Å, where Cd had 5 O at 2.15 to 2.37 Å (of which 2 O are now 2.61 to 3.49 Å away), and lies 0.6 Å off the site. At a charge of 0, with one unpaired electron and 42% of the atoms' spin on one O, it has 4 O at 2.02 to 2.13 Å, where Cd had 5 O at 2.15 to 2.37 Å (of which 2 O are now 2.58 to 3.33 Å away), and lies 0.6 Å off the site.", "With self-interaction taken out, the study in r²SCAN traps a hole 0.57 eV from the valence-band top, at a charge of 0. Methods can differ by half an eV or more on such a carrier, even on one structure."]}, "run_times": {"this_property": ["Our DFT code, r²SCAN single point (16 atoms, 48 k-points): 11 s on 4 vCPUs (Intel Xeon).", "Our DFT code, HSE06 single point with band energies (16 atoms, 84 k-points, bands at 4 k-points): 83 s on 16 vCPUs (AMD EPYC).", "Our DFT code, r²SCAN single point with band energies (16 atoms, 120 k-points, bands at 4 k-points): 18 s on 4 vCPUs (Intel Xeon).", "Our DFT code, r²SCAN DFPT Γ-point phonons, permittivity and Born charges with their ground state (16 atoms, 144 k-points, further k-points of its own for the field's response): 2.0 min on 16 vCPUs (AMD EPYC).", "pydefect, finite-size charge corrections, 23 runs: 2 to 3 s each on 4 vCPUs, summing to 50 s.", "Its runs, timed or not, include those on the perfect crystal, and the semilocal search for the defect's structures."]}}